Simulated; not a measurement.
{"material": "amorphous SiO₂/largely crystalline HfO₂ with an oxide layer of 75% Gd and 25% Ge", "family": "dipole layers between amorphous silica and largely crystalline hafnia", "design": {"dopant": "Ge", "codopant": "Gd", "share": 75}, "added_cations_1e14_per_cm2": {"Gd": 5.44, "Ge": 1.81}, "method": "Learned potentials made this structure. NEP89 quenched the two films, and PET-MAD relaxed them, and then, with every mass set to 25 u, melted the middle of the stack at 5000 K, held it at 3200 K for 4.5 ps, cooled it to 1400 K in 9 ps and then to 100 K, and relaxed it. r²SCAN in VASP at 420 eV (PAW, Γ point, dipole correction) then relaxed it for up to 12 steps, towards 0.12 eV/Å. Atoms tagged 0 stayed where the potentials put them, and those tagged 2 moved as one body. A threshold shift is the vacuum step of a blank, which is the same stack with a layer of HfO₂, less this stack's. The learned potential is poor for open 4f shells, so it melted Y in place of Gd, and only the DFT relaxation tells the two apart. There Gd is trivalent, with its 4f electrons held in the core, so their levels are left out of the gap. Our DFT code has no PAW file of Eu, Gd or Yb with 4f in the core, so VASP calculated these cells. The undoped ones are our DFT code's.", "check_against_measurements": "This method missed its check: for six elements, differences between mean shifts were 0.32 V off, where 0.25 was allowed and predicting no change gives 0.44. That supports a large change's direction, and not its size. The other quantities are unchecked. Measured with Gd alone, in other stacks: about −0.35 V from a cap of unknown dose, though +0.11 V without the gate's silicon overlayer (Caraveo-Frescas et al., Applied Physics Letters, 2012). No measured shift was compared for Ge.", "limits": "There is no silicon channel, gate metal or fixed charge, and the layer was put at the interface by hand. The potentials have no explicit long-range electrostatics. PET-MAD's energies favour large dipoles more than r²SCAN's do, so it probably exaggerates differences between layers. The slab's free faces can set its gap. The melt's height is fixed by an assumed volume for each oxide, which the added thickness mostly repeats.", "note": "This is one small glass. Its step scatters from glass to glass by 0.6 to 1.2 V, depending on the layer, so only the mean of many is a prediction. A state's shares are of its weight inside VASP's PAW spheres, and another division would give other shares.", "zero_of_the_shifts": "The blank only adds HfO₂ to HfO₂, which should shift nothing, yet its vacuum step lies 0.26 ± 0.05 V from that of the stack with no layer, for an unknown cause. So the zero of these shifts is unsure by about that much, and those from the blank were mostly more negative than the measured ones.", "threshold_shift_of_all_cells_V": {"mean": -0.382, "standard_error": 0.074, "cells": 127, "mean_from_the_stack_with_no_layer": -0.122}, "r2SCAN": {"vacuum_step_hafnia_less_silica_eV": -1.518, "slab_gap_eV": 3.971, "highest_filled_state_shares": {"Si": 0.0, "O": 0.94, "Hf": 0.01, "Gd": 0.04, "Ge": 0.01}, "lowest_empty_state_shares": {"Si": 0.0, "O": 0.14, "Hf": 0.86, "Gd": 0.0, "Ge": 0.0}, "threshold_shift_V": -0.503, "largest_force_left_eV_per_angstrom": 0.085, "dopants": {"Gd": {"effective_coordination_number": 5.04, "oxygen_bond_angstrom": 2.286, "share_of_its_oxygens_on_Si": 0.37, "share_of_its_oxygens_on_Hf": 0.67}, "Ge": {"effective_coordination_number": 3.93, "oxygen_bond_angstrom": 1.768, "share_of_its_oxygens_on_Si": 0.0, "share_of_its_oxygens_on_Hf": 0.57}}, "Si_O_Si_bridges": 41, "oxygens_on_one_Si": 14, "O_O_bonds": 0}, "structure_from_the_learned_potentials": {"cell_angstrom": [10.5, 10.5, 29.0], "elements": "Si O O Si O O Si O O O O O O O O O O O Si Si O Si O O O O Si Si O O Si O O Si Si O Si O Si Si O O O O Si Si O O O O O O O Si Si O O O Si Si Si O O Si O O O Si O O O Si O Hf Hf O Hf O O O Hf O O Hf O O O O O O Hf Hf Hf O O O O Hf O Hf Hf O O Hf Hf O O Hf O Hf Hf O Hf O Hf O Hf O O O O O Hf O O Hf O O O Hf O O O O O O O O O O O Hf O Hf O O O O Gd Gd O O Ge O Gd Gd O Gd O Ge O O Gd O O", "tags": "110110010111001001101111011001000100010100000111100100100011011010001010111222122112212221121211222211121221122221121111221122121121211221221112111111111111111111111", "positions_angstrom": [[4.354, 9.722, 11.419], [3.744, 6.718, 9.674], [6.627, 9.704, 5.331], [7.877, 2.756, 12.877], [10.236, 6.103, 17.98], [6.718, 4.893, 7.525], [4.509, 2.993, 8.238], [5.876, 2.94, 9.103], [7.6, 8.615, 7.622], [0.415, 0.193, 12.503], [4.545, 8.132, 11.687], [7.103, 10.221, 9.951], [5.556, 5.339, 5.187], [1.045, 4.351, 5.848], [4.183, 9.839, 9.804], [8.348, 3.036, 8.188], [1.243, 9.675, 5.462], [7.618, 4.717, 10.058], [7.651, 3.952, 17.444], [0.204, 8.68, 6.238], [5.612, 0.027, 12.014], [7.177, 0.2, 11.538], [2.955, 10.196, 12.061], [1.801, 1.348, 10.365], [4.457, 6.346, 7.307], [7.57, 1.778, 11.589], [5.067, 7.081, 10.556], [7.862, 9.688, 6.408], [9.864, 2.401, 6.151], [8.942, 3.968, 16.528], [4.021, 10.445, 8.347], [7.293, 3.114, 5.74], [2.915, 6.08, 5.214], [0.607, 2.198, 9.57], [3.371, 5.82, 8.37], [4.822, 3.277, 6.658], [7.117, 3.914, 8.768], [9.073, 8.729, 9.764], [1.555, 5.878, 6.104], [7.17, 5.346, 11.501], [3.652, 4.265, 8.787], [3.831, 10.454, 5.227], [1.917, 5.953, 7.685], [3.85, 1.557, 8.437], [6.113, 4.17, 6.186], [1.532, 0.096, 11.381], [6.36, 7.713, 9.738], [6.383, 9.671, 15.413], [1.905, 1.731, 14.248], [1.891, 1.73, 6.08], [5.171, 9.845, 7.366], [9.51, 2.879, 13.099], [8.015, 0.734, 6.896], [0.844, 2.901, 6.584], [7.583, 9.291, 16.373], [9.223, 9.119, 5.73], [2.683, 10.059, 7.512], [0.941, 3.118, 8.198], [10.38, 9.656, 9.224], [7.462, 8.799, 9.244], [2.395, 0.167, 6.025], [5.602, 5.781, 11.333], [8.249, 9.873, 12.448], [8.362, 2.306, 6.717], [10.206, 0.798, 9.121], [4.749, 7.971, 5.308], [0.517, 7.113, 5.846], [4.431, 6.442, 5.693], [4.58, 9.14, 18.226], [0.293, 8.938, 7.845], [0.179, 3.278, 10.673], [5.069, 9.499, 5.767], [2.056, 7.43, 19.661], [6.185, 1.929, 19.645], [9.052, 0.816, 18.378], [3.601, 9.142, 21.993], [4.719, 7.393, 22.282], [6.084, 0.39, 23.754], [4.86, 7.394, 20.165], [3.6, 5.647, 21.994], [4.716, 0.392, 22.279], [2.532, 4.062, 12.99], [7.197, 4.182, 12.638], [7.382, 9.136, 23.383], [3.601, 2.144, 21.992], [10.044, 7.411, 20.144], [8.852, 5.639, 21.994], [6.128, 2.136, 21.796], [8.526, 0.386, 23.805], [7.13, 8.669, 17.836], [0.93, 9.147, 19.607], [2.134, 9.14, 23.387], [0.874, 5.737, 19.638], [3.277, 3.894, 23.806], [5.133, 1.696, 17.929], [9.888, 9.187, 18.218], [8.526, 3.885, 23.804], [4.716, 3.895, 22.28], [8.531, 7.388, 23.811], [7.379, 2.135, 23.38], [3.51, 0.336, 18.302], [7.831, 2.648, 18.568], [7.519, 1.865, 14.189], [2.131, 2.142, 23.382], [6.009, 5.796, 19.65], [0.835, 3.893, 23.756], [8.853, 9.136, 21.993], [0.441, 8.559, 16.117], [6.161, 3.664, 16.819], [9.97, 7.388, 22.285], [9.966, 3.887, 22.28], [0.882, 9.131, 21.802], [7.381, 5.637, 23.383], [7.354, 7.396, 19.915], [6.07, 9.074, 19.612], [3.283, 7.395, 23.813], [1.123, 2.12, 19.687], [4.684, 2.379, 14.199], [3.428, 0.728, 16.287], [4.894, 0.366, 20.147], [6.13, 9.134, 21.798], [6.089, 7.388, 23.756], [4.05, 3.803, 17.713], [5.273, 3.836, 19.941], [6.085, 3.891, 23.754], [2.131, 5.643, 23.386], [8.269, 0.305, 16.59], [0.878, 2.136, 21.798], [0.105, 3.89, 20.147], [0.549, 4.205, 12.485], [6.129, 5.638, 21.798], [0.051, 8.047, 14.126], [0.879, 5.636, 21.8], [0.103, 2.002, 18.004], [1.922, 9.258, 17.726], [3.277, 0.394, 23.804], [8.851, 2.135, 21.99], [2.219, 4.983, 18.33], [0.84, 7.387, 23.761], [0.835, 0.392, 23.755], [10.165, 0.48, 20.134], [8.733, 7.377, 18.453], [4.755, 5.694, 18.046], [9.967, 0.387, 22.28], [2.365, 9.011, 14.892], [2.876, 2.451, 18.746], [0.947, 9.337, 10.428], [3.0, 3.838, 15.954], [3.225, 7.341, 17.859], [9.638, 7.974, 12.102], [7.404, 0.269, 19.548], [0.612, 6.154, 12.086], [2.184, 0.223, 15.157], [7.58, 5.376, 18.35], [9.527, 0.721, 14.009], [1.757, 6.74, 13.934], [8.816, 8.193, 16.163], [0.559, 4.58, 16.523], [0.573, 4.924, 14.44], [3.126, 3.047, 14.307], [1.626, 6.863, 16.185], [8.119, 6.559, 11.903], [5.89, 1.386, 15.623], [2.157, 0.262, 19.826], [0.432, 0.063, 15.644]]}, "structure_after_r2SCAN": {"cell_angstrom": [10.5, 10.5, 29.0], "elements": "Si O O Si O O Si O O O O O O O O O O O Si Si O Si O O O O Si Si O O Si O O Si Si O Si O Si Si O O O O Si Si O O O O O O O Si Si O O O Si Si Si O O Si O O O Si O O O Si O Hf Hf O Hf O O O Hf O O Hf O O O O O O Hf Hf Hf O O O O Hf O Hf Hf O O Hf Hf O O Hf O Hf Hf O Hf O Hf O Hf O O O O O Hf O O Hf O O O Hf O O O O O O O O O O O Hf O Hf O O O O Gd Gd O O Ge O Gd Gd O Gd O Ge O O Gd O O", "tags": "110110010111001001101111011001000100010100000111100100100011011010001010111222122112212221121211222211121221122221121111221122121121211221221112111111111111111111111", "positions_angstrom": [[4.256, 9.75, 11.415], [3.681, 6.77, 9.648], [6.627, 9.704, 5.331], [7.686, 2.802, 12.8], [9.889, 5.984, 17.666], [6.718, 4.893, 7.525], [4.509, 2.993, 8.238], [5.88, 2.937, 9.089], [7.6, 8.615, 7.622], [0.258, 0.045, 12.42], [4.478, 8.163, 11.687], [6.992, 10.281, 9.876], [5.556, 5.339, 5.187], [1.045, 4.351, 5.848], [4.114, 9.826, 9.799], [8.348, 3.036, 8.188], [1.243, 9.675, 5.462], [7.584, 4.738, 10.058], [7.289, 3.844, 17.102], [0.204, 8.68, 6.238], [5.496, 0.097, 11.973], [7.042, 0.282, 11.454], [2.855, 10.23, 12.043], [1.679, 1.405, 10.405], [4.457, 6.346, 7.307], [7.41, 1.862, 11.476], [4.997, 7.141, 10.528], [7.862, 9.688, 6.408], [9.864, 2.401, 6.151], [8.582, 3.851, 16.188], [4.021, 10.445, 8.347], [7.293, 3.114, 5.74], [2.915, 6.08, 5.214], [0.511, 2.212, 9.538], [3.371, 5.82, 8.37], [4.822, 3.277, 6.658], [7.117, 3.914, 8.768], [9.007, 8.813, 9.735], [1.555, 5.878, 6.104], [7.066, 5.384, 11.468], [3.652, 4.265, 8.787], [3.831, 10.454, 5.227], [1.917, 5.953, 7.685], [3.85, 1.557, 8.437], [6.113, 4.17, 6.186], [1.43, 0.097, 11.348], [6.297, 7.768, 9.722], [6.083, 9.508, 15.098], [1.568, 1.665, 14.074], [1.891, 1.73, 6.08], [5.171, 9.845, 7.366], [9.318, 2.917, 13.004], [8.015, 0.734, 6.896], [0.844, 2.901, 6.584], [7.291, 9.125, 16.042], [9.223, 9.119, 5.73], [2.683, 10.059, 7.512], [0.941, 3.118, 8.198], [10.342, 9.681, 9.185], [7.396, 8.85, 9.221], [2.395, 0.167, 6.025], [5.509, 5.806, 11.249], [8.093, 9.95, 12.369], [8.362, 2.306, 6.717], [10.155, 0.81, 9.057], [4.749, 7.971, 5.308], [0.517, 7.113, 5.846], [4.431, 6.442, 5.693], [4.288, 9.116, 17.899], [0.293, 8.938, 7.845], [-0.042, 3.292, 10.572], [5.069, 9.499, 5.767], [1.668, 7.353, 19.376], [5.833, 1.843, 19.316], [8.688, 0.695, 18.045], [3.207, 9.055, 21.632], [4.324, 7.306, 21.921], [5.689, 0.304, 23.393], [4.486, 7.303, 19.797], [3.206, 5.56, 21.632], [4.322, 0.305, 21.918], [2.246, 4.014, 12.765], [7.02, 4.238, 12.615], [6.988, 9.049, 23.022], [3.207, 2.058, 21.63], [9.66, 7.313, 19.812], [8.457, 5.552, 21.633], [5.734, 2.05, 21.435], [8.132, 0.299, 23.443], [6.829, 8.598, 17.539], [0.587, 9.072, 19.302], [1.739, 9.054, 23.025], [0.528, 5.652, 19.31], [2.883, 3.807, 23.445], [4.766, 1.653, 17.644], [9.564, 9.076, 17.913], [8.132, 3.798, 23.442], [4.322, 3.808, 21.918], [8.137, 7.301, 23.449], [6.984, 2.049, 23.019], [3.15, 0.272, 18.029], [7.461, 2.523, 18.205], [7.281, 1.874, 14.061], [1.736, 2.056, 23.02], [5.658, 5.707, 19.304], [0.44, 3.806, 23.394], [8.459, 9.049, 21.632], [0.127, 8.441, 15.954], [5.794, 3.578, 16.496], [9.576, 7.301, 21.924], [9.572, 3.801, 21.919], [0.488, 9.044, 21.441], [6.987, 5.55, 23.022], [6.976, 7.292, 19.574], [5.737, 8.992, 19.272], [2.888, 7.308, 23.451], [0.737, 2.033, 19.34], [4.368, 2.256, 13.859], [3.168, 0.631, 16.009], [4.532, 0.296, 19.816], [5.735, 9.047, 21.437], [5.695, 7.301, 23.395], [3.734, 3.7, 17.429], [4.9, 3.743, 19.592], [5.69, 3.804, 23.393], [1.736, 5.556, 23.024], [8.041, 0.123, 16.218], [0.484, 2.049, 21.437], [-0.273, 3.801, 19.801], [0.302, 4.294, 12.321], [5.735, 5.551, 21.436], [-0.154, 7.989, 14.021], [0.485, 5.55, 21.439], [-0.292, 1.913, 17.663], [1.625, 9.217, 17.486], [2.883, 0.307, 23.443], [8.456, 2.048, 21.629], [1.914, 4.881, 18.102], [0.445, 7.3, 23.4], [0.441, 0.306, 23.394], [9.782, 0.402, 19.785], [8.38, 7.243, 18.136], [4.453, 5.587, 17.71], [9.573, 0.3, 21.919], [2.235, 8.908, 14.596], [2.468, 2.337, 18.379], [0.946, 9.353, 10.338], [2.723, 3.745, 15.677], [2.964, 7.269, 17.624], [9.539, 8.034, 11.999], [7.037, 0.186, 19.201], [0.506, 6.228, 11.912], [1.937, 0.095, 14.884], [7.236, 5.257, 18.032], [9.334, 0.758, 13.908], [1.667, 6.758, 13.792], [8.498, 7.98, 15.926], [0.223, 4.401, 16.268], [0.315, 4.962, 14.238], [2.829, 2.952, 14.042], [1.374, 6.832, 16.03], [7.999, 6.595, 11.885], [5.541, 1.237, 15.325], [1.782, 0.202, 19.549], [0.231, -0.084, 15.464]]}, "run_times": ["melt and quench of 2 cells with the learned potential PET-MAD, 64 runs (165 atoms): 3,140 to 6,475 s each on 4 vCPUs (AMD EPYC, Intel Xeon).", "r²SCAN relaxation in VASP, 128 runs (165 atoms): 1,196 to 7,557 s each on 16 vCPUs (AMD EPYC, Intel Xeon).", "HSE06 single point in VASP, 4 runs (165 atoms): 1,632 to 2,377 s each on 16 vCPUs (AMD EPYC)."]}